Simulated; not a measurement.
{"material": "Cu₃Au(111) on B-ended ZrB₂(0001) (aluminium diboride structure)", "family": "metal films on borides", "design": {"metal": "Cu3Au(111)", "substrate": "ZrB2(0001):B"}, "interface": "Cu₃Au(111) on B-ended ZrB₂(0001) (aluminium diboride structure)", "metal_structure": "L1₂", "model": "A clean film on a clean face, at 0 K. It is strained to a common cell with at least six of its atoms to a layer, and never to a smaller one or a multiple of that, even where the two lattices match, so it usually meets the face at many different sites. The work of adhesion is the work to part them, or twice the metal's surface energy if that is less. The contact angle follows from it by the Young–Dupré equation.", "method": "r²SCAN+rVV10 with PAW at 450 eV, in the DFT code. The learned potential PET-MAD searched for the face's reconstruction and the film's placing, and DFT relaxed the lowest that it found, with the ceramic's lower half held and the film's outer layers rigid. There is no dipole correction. Each material's crystal and surface energy, and an insulator's band edges, were calculated once beforehand, and aren't among this design's timed runs.", "check_against_measurements": {"summary": "The work of adhesion was compared with published wetting, mostly read at second hand (Samsonov 1973, Passerone 2006 and 2007, and others). Nearly all is of liquid drops, whose works were divided by 0.78, the median ratio of the liquids' measured tensions to the calculated surface energies. On 18 pairs, changes were 1.21 J/m² off, against 1.36 for predicting none. All 18 were calculated to wet fully, though 13 were measured at over 90°, perhaps on oxidised faces. Each value is then twice the metal's surface energy, whatever the substrate. With one disputed pair, Cu on TiB₂, the method is no better than predicting no change. The height is unchecked. Those pairs are all on TiB₂, ZrB₂ and HfB₂, so the other borides are unchecked, as are films of Sb, Bi and compounds.", "properties": {"work of adhesion": {"bar": "missed, with an error in a change of 1.21 J/m² where at most 0.45 was allowed, and 55% of signs right where 80% were needed", "least_change_taken_as_resolved": "1.3 J/m²"}}}, "warnings": ["To fit the cell, the film is strained by over 7% in one direction, far more than a thick film would hold. The work to part is that strained film's, while the metal's surface energy, which sets the contact angle and caps the work of adhesion, is the unstrained one.", "The film is perfectly ordered, and none of its elements is let gather at a face. Its contact angle is only formal."], "caution": "Some of these results are doubtful; see the notes after them.", "work_of_adhesion_J_per_m2": 3.26, "work_to_part_J_per_m2": 3.87, "work_to_part_before_sides_relax_J_per_m2": 4.24, "work_to_part_by_PET_MAD_J_per_m2": 3.15, "given_back_as_sides_relax_J_per_m2": {"film": 0.27, "ceramic": 0.09}, "contact_angle_degrees": 0, "metal_surface_energy_J_per_m2": 1.63, "ceramic_surface_energy_mean_of_both_faces_J_per_m2": 4.35, "first_layer_above_highest_ceramic_atom_angstrom": 1.83, "first_layer_to_nearest_ceramic_atom": {"Au–B": {"least_angstrom": 2.21, "mean_angstrom": 2.27, "film_atoms": 4, "film_atoms_near_the_least": 4, "near_means_within_angstrom": 0.35}, "Au–Zr": {"least_angstrom": 4.13, "mean_angstrom": 4.19, "film_atoms": 4, "film_atoms_near_the_least": 4, "near_means_within_angstrom": 0.35}, "Cu–B": {"least_angstrom": 2.11, "mean_angstrom": 2.15, "film_atoms": 12, "film_atoms_near_the_least": 12, "near_means_within_angstrom": 0.35}, "Cu–Zr": {"least_angstrom": 3.08, "mean_angstrom": 3.72, "film_atoms": 12, "film_atoms_near_the_least": 3, "near_means_within_angstrom": 0.35}}, "in_the_top_angstrom_of_a_cell_of_the_bare_face": "2 B", "area_angstrom2": 95.4, "film_principal_strains": [0.0891, -0.0847], "angle_as_laid_between_film_shortest_in_plane_bond_and_face_shortest_repeat_degrees": 21.8, "k_mesh": [5, 2, 1], "crystals": ["Cu₃Au is indexed in Pm-3m, with a = 3.716 Å, as DFT relaxed it. It started from the Crystallography Open Database's entry 9013496, which PET-MAD relaxed first."], "structure_relaxed_by_PET_MAD": {"cell_angstrom": [[4.746, 2.74, 0.0], [-11.074, 13.7, 0.0], [0.0, 0.0, 28.293]], "elements": ["B", "B", "B", "B", "B", "B", "B", "B", "B", "B", "B", "B", "B", "B", "B", "B", "B", "B", "B", "B", "B", "B", "Zr", "Zr", "Zr", "Zr", "Zr", "Zr", "Zr", "Zr", "Zr", "Zr", "Zr", "B", "B", "B", "B", "B", "B", "B", "B", "B", "B", "B", "B", "B", "B", "B", "B", "B", "B", "B", "B", "B", "B", "Zr", "Zr", "Zr", "Zr", "Zr", "Zr", "Zr", "Zr", "Zr", "Zr", "Zr", "B", "B", "B", "B", "B", "B", "B", "B", "B", "B", "B", "B", "B", "B", "B", "B", "B", "B", "B", "B", "B", "B", "Zr", "Zr", "Zr", "Zr", "Zr", "Zr", "Zr", "Zr", "Zr", "Zr", "Zr", "Cu", "Cu", "Cu", "Cu", "Cu", "Cu", "Cu", "Cu", "Cu", "Cu", "Cu", "Cu", "Au", "Au", "Au", "Au", "Cu", "Cu", "Cu", "Cu", "Cu", "Cu", "Cu", "Cu", "Cu", "Cu", "Cu", "Cu", "Au", "Au", "Au", "Au", "Cu", "Cu", "Cu", "Cu", "Cu", "Cu", "Cu", "Cu", "Cu", "Cu", "Cu", "Cu", "Au", "Au", "Au", "Au", "Cu", "Cu", "Cu", "Cu", "Cu", "Cu", "Cu", "Cu", "Cu", "Cu", "Cu", "Cu", "Au", "Au", "Au", "Au"], "positions_angstrom": [[-7.951, 11.891, 14.301], [-6.334, 9.14, 14.208], [-4.725, 11.877, 14.293], [-4.746, 6.364, 14.325], [-3.19, 9.147, 14.347], [1.598, 6.411, 14.27], [-1.57, 6.38, 14.165], [3.156, 3.646, 14.232], [0.005, 3.637, 14.242], [-6.328, 14.61, 14.22], [-9.462, 14.614, 14.24], [-6.33, 12.827, 14.249], [-4.752, 10.056, 14.249], [-7.921, 10.047, 14.266], [-3.144, 7.282, 14.264], [-1.585, 10.072, 14.286], [-1.576, 4.568, 14.24], [0.0, 7.303, 14.214], [0.009, 1.823, 14.194], [1.632, 4.54, 14.254], [-9.474, 12.791, 14.247], [-7.93, 15.523, 14.236], [-7.905, 13.701, 12.486], [-6.333, 10.971, 12.548], [-4.745, 13.703, 12.5], [-4.746, 8.22, 12.538], [-3.166, 10.964, 12.514], [-3.162, 5.484, 12.495], [-1.589, 8.229, 12.527], [-1.576, 2.74, 12.486], [0.016, 5.477, 12.531], [-11.069, 13.699, 12.522], [1.584, 2.738, 12.477], [-7.906, 11.872, 10.736], [-6.326, 9.137, 10.747], [-4.747, 11.873, 10.742], [-4.748, 6.397, 10.744], [-3.166, 9.135, 10.746], [1.583, 6.395, 10.734], [-1.578, 6.398, 10.74], [3.169, 3.654, 10.729], [0.002, 3.656, 10.731], [-6.324, 14.614, 10.732], [1.583, 0.912, 10.729], [-6.325, 12.784, 10.736], [-4.749, 10.047, 10.746], [-7.906, 10.047, 10.742], [-3.163, 7.31, 10.742], [-1.581, 10.05, 10.745], [-1.577, 4.57, 10.736], [-0.002, 7.306, 10.74], [0.002, 1.824, 10.728], [1.584, 4.567, 10.729], [-9.491, 12.785, 10.732], [3.169, 1.826, 10.73], [-7.91, 13.7, 8.962], [-6.328, 10.96, 8.962], [-4.746, 13.7, 8.962], [-4.746, 8.22, 8.962], [-3.164, 10.96, 8.962], [-3.164, 5.48, 8.962], [-1.582, 8.22, 8.962], [-1.582, 2.74, 8.962], [0.0, 5.48, 8.962], [0.0, 0.0, 8.962], [1.582, 2.74, 8.962], [-7.91, 11.874, 7.189], [-6.328, 9.134, 7.189], [-4.746, 11.874, 7.189], [-4.746, 6.394, 7.189], [-3.164, 9.134, 7.189], [1.582, 6.394, 7.189], [-1.582, 6.394, 7.189], [3.164, 3.654, 7.189], [0.0, 3.654, 7.189], [-6.328, 14.614, 7.189], [1.582, 0.914, 7.189], [-6.329, 12.787, 7.189], [-4.747, 10.047, 7.189], [-7.911, 10.047, 7.189], [-3.165, 7.307, 7.189], [-1.583, 10.047, 7.189], [-1.583, 4.566, 7.189], [-0.001, 7.307, 7.189], [-0.001, 1.826, 7.189], [1.581, 4.566, 7.189], [-9.492, 12.787, 7.189], [3.163, 1.826, 7.189], [-7.91, 13.7, 5.5], [-6.328, 10.96, 5.5], [-4.746, 13.7, 5.5], [-4.746, 8.22, 5.5], [-3.164, 10.96, 5.5], [-3.164, 5.48, 5.5], [-1.582, 8.22, 5.5], [-1.582, 2.74, 5.5], [-0.0, 5.48, 5.5], [4.746, 2.74, 5.5], [1.582, 2.74, 5.5], [-1.575, 19.137, 15.575], [-12.72, 27.699, 15.71], [-8.231, 25.416, 16.116], [-8.543, 20.229, 16.198], [-3.844, 20.407, 16.304], [-15.076, 28.952, 16.331], [-10.443, 26.591, 16.31], [-10.686, 21.506, 16.242], [-3.882, 17.884, 16.242], [-10.36, 29.179, 16.241], [-10.51, 24.071, 16.09], [-5.983, 21.69, 15.78], [-6.241, 18.944, 16.346], [-12.73, 30.286, 16.45], [-12.809, 25.235, 16.462], [-8.234, 22.83, 16.378], [-4.726, 19.416, 18.392], [-11.324, 30.639, 18.513], [-11.308, 25.477, 18.543], [-6.778, 23.146, 18.499], [-9.435, 19.172, 18.24], [-2.58, 18.139, 18.426], [-13.716, 26.661, 18.428], [-9.06, 24.271, 18.362], [-2.611, 20.712, 18.55], [-13.776, 29.239, 18.581], [-9.054, 26.82, 18.522], [-9.277, 21.708, 18.401], [-7.004, 20.612, 18.367], [-5.048, 16.768, 18.3], [-11.412, 28.029, 18.367], [-11.475, 22.945, 18.35], [-4.367, 20.868, 20.647], [-15.046, 29.773, 20.647], [-9.904, 27.718, 20.647], [-9.509, 22.923, 20.647], [-6.542, 17.1, 20.647], [-12.475, 28.745, 20.647], [-12.079, 23.95, 20.647], [-6.938, 21.895, 20.647], [-6.74, 19.498, 20.647], [-12.672, 31.143, 20.647], [-12.277, 26.348, 20.647], [-7.136, 24.293, 20.647], [-4.17, 18.47, 20.648], [-14.848, 27.375, 20.648], [-9.706, 25.32, 20.648], [-9.311, 20.525, 20.648], [-2.522, 18.584, 22.793], [-13.2, 27.489, 22.793], [-8.059, 25.434, 22.793], [-7.663, 20.639, 22.793], [-5.092, 19.612, 22.793], [-15.771, 28.517, 22.793], [-10.629, 26.462, 22.793], [-10.234, 21.667, 22.793], [-4.895, 17.214, 22.793], [-10.827, 28.859, 22.793], [-10.432, 24.064, 22.793], [-5.29, 22.009, 22.793], [-7.465, 18.242, 22.793], [-13.398, 29.887, 22.793], [-13.002, 25.092, 22.793], [-7.861, 23.037, 22.793]]}, "structure_relaxed_by_DFT": {"cell_angstrom": [[4.746, 2.74, 0.0], [-11.074, 13.7, 0.0], [0.0, 0.0, 28.293]], "elements": ["B", "B", "B", "B", "B", "B", "B", "B", "B", "B", "B", "B", "B", "B", "B", "B", "B", "B", "B", "B", "B", "B", "Zr", "Zr", "Zr", "Zr", "Zr", "Zr", "Zr", "Zr", "Zr", "Zr", "Zr", "B", "B", "B", "B", "B", "B", "B", "B", "B", "B", "B", "B", "B", "B", "B", "B", "B", "B", "B", "B", "B", "B", "Zr", "Zr", "Zr", "Zr", "Zr", "Zr", "Zr", "Zr", "Zr", "Zr", "Zr", "B", "B", "B", "B", "B", "B", "B", "B", "B", "B", "B", "B", "B", "B", "B", "B", "B", "B", "B", "B", "B", "B", "Zr", "Zr", "Zr", "Zr", "Zr", "Zr", "Zr", "Zr", "Zr", "Zr", "Zr", "Cu", "Cu", "Cu", "Cu", "Cu", "Cu", "Cu", "Cu", "Cu", "Cu", "Cu", "Cu", "Au", "Au", "Au", "Au", "Cu", "Cu", "Cu", "Cu", "Cu", "Cu", "Cu", "Cu", "Cu", "Cu", "Cu", "Cu", "Au", "Au", "Au", "Au", "Cu", "Cu", "Cu", "Cu", "Cu", "Cu", "Cu", "Cu", "Cu", "Cu", "Cu", "Cu", "Au", "Au", "Au", "Au", "Cu", "Cu", "Cu", "Cu", "Cu", "Cu", "Cu", "Cu", "Cu", "Cu", "Cu", "Cu", "Au", "Au", "Au", "Au"], "positions_angstrom": [[-7.936, 11.885, 14.26], [-6.332, 9.142, 14.208], [-4.732, 11.88, 14.253], [-4.742, 6.372, 14.284], [-3.186, 9.143, 14.306], [1.584, 6.405, 14.252], [-1.574, 6.387, 14.156], [3.16, 3.641, 14.202], [0.007, 3.64, 14.235], [-6.327, 14.606, 14.214], [-9.474, 14.612, 14.217], [-6.329, 12.811, 14.227], [-4.748, 10.058, 14.228], [-7.92, 10.052, 14.228], [-3.152, 7.289, 14.228], [-1.585, 10.068, 14.254], [-1.578, 4.571, 14.218], [0.003, 7.304, 14.191], [0.005, 1.82, 14.188], [1.617, 4.542, 14.231], [-9.478, 12.785, 14.227], [-7.922, 15.524, 14.204], [-7.907, 13.696, 12.484], [-6.332, 10.97, 12.524], [-4.745, 13.699, 12.491], [-4.744, 8.218, 12.519], [-3.166, 10.962, 12.499], [-3.164, 5.481, 12.482], [-1.588, 8.234, 12.516], [-1.58, 2.739, 12.49], [0.014, 5.473, 12.513], [-11.07, 13.695, 12.509], [1.581, 2.734, 12.477], [-7.908, 11.872, 10.729], [-6.327, 9.135, 10.739], [-4.747, 11.872, 10.733], [-4.748, 6.396, 10.735], [-3.165, 9.135, 10.736], [1.582, 6.393, 10.73], [-1.581, 6.396, 10.735], [3.166, 3.652, 10.727], [0.001, 3.653, 10.728], [-6.326, 14.612, 10.728], [1.582, 0.91, 10.726], [-6.327, 12.784, 10.728], [-4.748, 10.047, 10.737], [-7.908, 10.047, 10.734], [-3.165, 7.311, 10.734], [-1.582, 10.049, 10.735], [-1.58, 4.569, 10.732], [-0.002, 7.307, 10.734], [0.0, 1.824, 10.727], [1.583, 4.567, 10.725], [-9.491, 12.785, 10.726], [3.167, 1.826, 10.726], [-7.91, 13.7, 8.962], [-6.328, 10.96, 8.962], [-4.746, 13.7, 8.962], [-4.746, 8.22, 8.962], [-3.164, 10.96, 8.962], [-3.164, 5.48, 8.962], [-1.582, 8.22, 8.962], [-1.582, 2.74, 8.962], [0.0, 5.48, 8.962], [0.0, 0.0, 8.962], [1.582, 2.74, 8.962], [-7.91, 11.874, 7.189], [-6.328, 9.134, 7.189], [-4.746, 11.874, 7.189], [-4.746, 6.394, 7.189], [-3.164, 9.134, 7.189], [1.582, 6.394, 7.189], [-1.582, 6.394, 7.189], [3.164, 3.654, 7.189], [0.0, 3.654, 7.189], [-6.328, 14.614, 7.189], [1.582, 0.914, 7.189], [-6.329, 12.787, 7.189], [-4.747, 10.047, 7.189], [-7.911, 10.047, 7.189], [-3.165, 7.307, 7.189], [-1.583, 10.047, 7.189], [-1.583, 4.566, 7.189], [-0.001, 7.307, 7.189], [-0.001, 1.826, 7.189], [1.581, 4.566, 7.189], [-9.492, 12.787, 7.189], [3.163, 1.826, 7.189], [-7.91, 13.7, 5.5], [-6.328, 10.96, 5.5], [-4.746, 13.7, 5.5], [-4.746, 8.22, 5.5], [-3.164, 10.96, 5.5], [-3.164, 5.48, 5.5], [-1.582, 8.22, 5.5], [-1.582, 2.74, 5.5], [-0.0, 5.48, 5.5], [4.746, 2.74, 5.5], [1.582, 2.74, 5.5], [-1.563, 19.12, 15.586], [-12.712, 27.653, 15.674], [-8.189, 25.378, 16.04], [-8.494, 20.202, 16.142], [-3.802, 20.386, 16.249], [-15.055, 28.934, 16.283], [-10.419, 26.568, 16.269], [-10.645, 21.472, 16.199], [-3.838, 17.861, 16.189], [-10.325, 29.158, 16.189], [-10.48, 24.046, 16.056], [-5.956, 21.644, 15.818], [-6.205, 18.909, 16.337], [-12.7, 30.247, 16.412], [-12.778, 25.198, 16.436], [-8.198, 22.802, 16.345], [-4.711, 19.464, 18.351], [-11.336, 30.677, 18.468], [-11.313, 25.501, 18.504], [-6.772, 23.171, 18.45], [-9.435, 19.203, 18.186], [-2.574, 18.161, 18.36], [-13.727, 26.669, 18.359], [-9.076, 24.275, 18.298], [-2.617, 20.742, 18.504], [-13.793, 29.245, 18.529], [-9.068, 26.822, 18.481], [-9.287, 21.739, 18.362], [-7.012, 20.637, 18.295], [-5.047, 16.808, 18.218], [-11.421, 28.057, 18.281], [-11.496, 22.964, 18.27], [-4.381, 20.869, 20.573], [-15.059, 29.774, 20.573], [-9.918, 27.719, 20.573], [-9.522, 22.924, 20.573], [-6.556, 17.102, 20.573], [-12.489, 28.747, 20.573], [-12.093, 23.952, 20.573], [-6.952, 21.896, 20.573], [-6.754, 19.499, 20.573], [-12.686, 31.144, 20.573], [-12.291, 26.349, 20.573], [-7.15, 24.294, 20.573], [-4.183, 18.472, 20.574], [-14.862, 27.377, 20.574], [-9.72, 25.322, 20.574], [-9.325, 20.526, 20.574], [-2.536, 18.586, 22.719], [-13.214, 27.491, 22.719], [-8.072, 25.436, 22.719], [-7.677, 20.641, 22.719], [-5.106, 19.613, 22.719], [-15.784, 28.518, 22.719], [-10.643, 26.463, 22.719], [-10.248, 21.668, 22.719], [-4.908, 17.216, 22.719], [-10.841, 28.861, 22.719], [-10.445, 24.066, 22.719], [-5.304, 22.011, 22.719], [-7.479, 18.243, 22.719], [-13.411, 29.888, 22.719], [-13.016, 25.093, 22.719], [-7.875, 23.038, 22.719]]}, "work_of_adhesion_is_capped": "The calculated work to part is larger than the metal's own work of cohesion, so the work of adhesion is the latter. The work to part is the interface's, and a margin of under about 0.1 J/m² doesn't settle which would break first.", "notes_on_the_results": {"warnings": ["The first layer's atoms have moved sideways against one another by 0.7 Å in rms, so that layer has turned or rearranged under the rest of the film, and the results are for that structure. In PET-MAD this placing takes 3.15 J/m² to part, against a median of 3.00 for all 16."]}, "run_times": ["search of a film's placings with PET-MAD (163 atoms): 280 s on 16 vCPUs (AMD EPYC).", "r²SCAN+rVV10 relaxation of a slab, 5 runs (64 to 163 atoms): 122 to 1,974 s each on 16 vCPUs (AMD EPYC)."]}